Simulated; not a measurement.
{"title": "The resistivity that dilute In adds to Rh", "method": "Plane-wave PAW DFT in our DFT code, at 570 eV with a Fermi–Dirac smearing of 0.1 eV. In a small cell of 64 sites, r²SCAN relaxed each defect from one or more shaken starts with no symmetry, and the lowest end was searched for lower electronic and magnetic states in each functional but LAK, which is run without spin, and only where r²SCAN finds no moment. A moment that gains under 0.01 eV is dropped. That form, and up to two within 0.2 eV of it, were then relaxed with their symmetry held in a large cell of 216 sites at the crystal's own lattice, which chose between them. The resistivity is that of a lone defect in the infinite metal, to all orders in the large cell's self-consistent potential (on 4×4×4 k-points), and is averaged over its equivalent sites and orientations. One at.% is one defect for each 100 of the crystal's atoms. PBEsol, RPBE and LAK take the same structure, scaled to their own volume of the crystal. It's the cold, dilute limit, with no phonons, clusters or Kondo effect, and with no spin–orbit coupling unless that is named.", "our tests": "In our r²SCAN tests on about ten symmetric defects in six good metals, a denser mesh or a smearing of 0.04 eV changed the resistivity by at most 2%, and a cell of half the size by at most 4% (or 5% for one very weak scatterer). On 28 impurities' places, about twice as many fresh starts of the same kinds found nothing lower by more than about 0.01 eV, but other kinds of start often did. The functionals' spread is no bound on the error. Where H, B, C, N, O, F, P, S, Cl or Ar stands for a host atom, it was also searched from farther off that site. That found a lower form or pair at about one site in five, as their records say. Other guests had that search only in a few roomy hosts. About 600 of the searched sites also had a wider search in VASP, which led to a still lower form or pair at about 4% of them, so some of the rest probably have one too.", "lab check": "This method passed its lab check on elemental metals. The main method differed from the measured residual resistivities of 67 solutes and vacancies, in 12 elemental metals, by 30% on average, where our limit for passing is 35%. The 6 vacancies were off by a factor of 1.6 on average (5 too high), and the 12 solutes in cobalt by a factor of 1.6 on average (11 too low). The worst was a magnetic solute, too low by a factor of 4.9 in r²SCAN, but within a quarter in three other functionals. The main method differed from 6 less certain values, among them Ru's only two, by a factor of 2.3 on average. We found no measurement for Rh, Ir or a compound.", "host": {"formula": "Rh", "structure": "fcc", "space group": "Fm-3m (225)", "a, b and c in r²SCAN, Å": [3.802, 3.802, 3.802]}, "defects": [{"defect": "In on the Rh site", "the added resistivity in the dilute limit, in µΩ·cm per at.%, as a mean over directions": {"r²SCAN": 3.16, "PBEsol": 3.22, "RPBE": 3.22, "LAK": 3.14}, "the methods' range, as % of their mean": 3, "that resistivity from the small cell, in r²SCAN": {"relaxed": 3.17, "with the host's atoms left on their sites": 3.09}, "the relaxed defect, in r²SCAN": {"nearest atoms' distances from it, Å (and those of their sites in the perfect crystal)": ["12 Rh at 2.74 (2.69)"], "largest move of a host atom, Å": 0.05, "swelling of the crystal at a fixed number of sites, Å³, from the stress": 5.6, "Bader charge, e": 0.82}, "search": {"starts": 1}}], "series": ["The resistivity of In in place of an atom in conductors for wiring", "The resistivity of foreign atoms on the Rh site of Rh"], "structures, in r²SCAN": {"crystal": {"primitive vectors, Å": [[0.0, 1.9011, 1.9011], [1.9011, 0.0, 1.9011], [1.9011, 1.9011, 0.0]], "atoms, Å": ["Rh 0 0 0"], "supercell, in primitive vectors": [[6, 0, 0], [0, 6, 0], [0, 0, 6]]}, "In on the Rh site": {"place in the crystal, Å": [0.0, 0.0, 0.0], "nearest atoms, from there": ["In 0 0 0", "Rh 1.936 1.936 0", "Rh -1.936 -1.936 0", "Rh 1.936 0 1.936", "Rh 0 -1.936 1.936", "Rh -1.936 0 -1.936", "Rh 0 1.936 -1.936", "Rh 0 1.936 1.936", "Rh -1.936 0 1.936", "Rh -1.936 1.936 0", "Rh 0 -1.936 -1.936", "Rh 1.936 0 -1.936", "Rh 1.936 -1.936 0", "Rh 0 0 3.795", "Rh 0 3.795 0", "Rh -3.795 0 0", "Rh 3.795 0 0", "Rh 0 -3.795 0", "Rh 0 0 -3.795"]}}, "run_times": ["r²SCAN relaxation of the perfect crystal in our DFT code (1 atoms): 4 s on 8 vCPUs (AMD EPYC).", "r²SCAN relaxations from several starts, without symmetry, in our DFT code (64 atoms): 569 s on 16 vCPUs (AMD EPYC).", "r²SCAN search for lower electronic states in our DFT code (64 atoms): 428 s on 16 vCPUs (AMD EPYC).", "PBEsol stresses of the perfect crystal, for its volume, in our DFT code (1 atoms): 6 s on 8 vCPUs (AMD EPYC).", "PBEsol search for lower electronic states in our DFT code (64 atoms): 239 s on 16 vCPUs (AMD EPYC).", "RPBE stresses of the perfect crystal, for its volume, in our DFT code (1 atoms): 6 s on 8 vCPUs (AMD EPYC).", "RPBE search for lower electronic states in our DFT code (64 atoms): 135 s on 16 vCPUs (AMD EPYC).", "r²SCAN relaxation in our DFT code (216 atoms): 88 s on 16 vCPUs (AMD EPYC).", "r²SCAN residual resistivity in our DFT code, 3 runs (64 to 216 atoms): 41 to 355 s each on 16 vCPUs (AMD EPYC).", "PBEsol residual resistivity in our DFT code (216 atoms): 269 s on 16 vCPUs (AMD EPYC).", "RPBE residual resistivity in our DFT code (216 atoms): 354 s on 16 vCPUs (AMD EPYC).", "LAK stresses of the perfect crystal, for its volume, in our DFT code (1 atoms): 7 s on 8 vCPUs (AMD EPYC).", "LAK residual resistivity in our DFT code (216 atoms): 302 s on 16 vCPUs (AMD EPYC).", "r²SCAN single point on the perfect supercell in our DFT code, 2 runs (64 to 216 atoms): 8 to 53 s each on 16 vCPUs (AMD EPYC).", "PBEsol single point on the perfect supercell in our DFT code (216 atoms): 42 s on 16 vCPUs (AMD EPYC).", "RPBE single point on the perfect supercell in our DFT code (216 atoms): 40 s on 16 vCPUs (AMD EPYC).", "r²SCAN stresses of the perfect crystal, for its volume, in our DFT code (1 atoms): 9 s on 8 vCPUs (AMD EPYC)."]}